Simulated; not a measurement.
{"formula": "AgZnVO4", "space_group": "I-4", "property": "point defect", "of": {"defect": "Zn on V's site"}, "method": {"name": "HSE06 supercell at one k-point, with the atoms held where r²SCAN left them after a search in PBEsol, and corrected for its size", "program": "VASP 6.6.1, with our DFT code for the band gap and the permittivities, and pydefect 0.10.1 for the correction"}, "notes": ["Charges from +1 to −3 were calculated, in a supercell of 56 atoms whose images lie 10.2 Å apart. There, at one mean-value k-point, away from Γ, VASP relaxed 18 defect structures with PBEsol, and then, with r²SCAN, the best at each charge that the defect held. A relaxation stops, often at its first step in the second functional, once it is predicted to gain under 4 meV more in the first or 8 meV in the second, and that gain is counted. One that runs out of steps may have up to 50 meV left. The size correction (after Kumagai and Oba) uses a static permittivity of 7.2 to 9.7 by axis.", "VASP then ran HSE06 on six of the defect's structures and on the perfect cell, with the atoms held. Those are the states that were stable in r²SCAN or might become so, and the hybrid hasn't tested any other charge. The valence-band top is the perfect cell's highest level, moved by r²SCAN's step from its k-point to the true top, and the gap of 3.8 eV is HSE06's by our DFT code.", "Each charge's spin was chosen at a k-point that splits degenerate levels, and in PBEsol unless another came close there, so a higher one may be the true one. This Zn has no valence electron left to give once the defect's charge is −3, so at −1 the further holes are on the host's atoms. Only the nearest neighbours are listed, so longer bonds may be left out.", "In such a compound of V, HSE06's gap may be too wide as well as too narrow, and the levels' depths err with it.", "The remaining notes are on the crystal's structure and ground state.", "r²SCAN puts Cu's and Ag's filled d levels too high, so such a compound's gap is typically 0.8 to 1.5 eV too narrow, and can close."], "caution": "Some of these results are doubtful; see the notes after them.", "values": {"host_band_gap_eV": 3.77, "stable_charges": null, "transition_levels": [{"charges": "+1/0", "above_valence_band_eV": null, "below_conduction_band_eV": null}, {"charges": "0/-1", "above_valence_band_eV": 1.63, "below_conduction_band_eV": 2.13}, {"charges": "-1/-2", "above_valence_band_eV": 1.94, "below_conduction_band_eV": 1.82}, {"charges": "-2/-3", "above_valence_band_eV": 3.1, "below_conduction_band_eV": 0.67}]}, "structure": {"cell": {"a": 5.113, "c": 8.162}, "sites": [["Ag", "2a", 0, 0, 0], ["Zn", "2b", 0, 0, 0.5], ["V", "2c", 0, 0.5, 0.25], ["O", "8g", 0.1582, 0.2746, 0.3704]], "relaxed_in": "r²SCAN", "starting_structure": "a calculated one from the Alexandria database"}, "ground_state": {"method": "r²SCAN", "program": "our DFT code", "energy_above_hull_meV_per_atom": 19, "magnetic_order": "none"}, "notes_on_the_results": {"notes": ["The study in r²SCAN has these doubts. At a charge of +1, but for the move of the valence-band top to HSE06's, holes are bound hardly more deeply than in the perfect crystal, if at all, and may lie on the host. So that charge isn't counted. Whether a charge more positive than 0 is stable isn't known, since that turns on an energy that this method can't give. The hybrid ran only on its structures, so a level beside a charge of +1 isn't settled here either.", "As the Fermi level rises through the gap, the defect's charge seems to go from +1 to 0, then −1, then −2, then −3. (+1/0) isn't settled, and came out 0.56 eV above the valence-band top and 3.21 eV below the conduction-band bottom. (0/−1) lies 1.63 eV above the valence-band top and 2.13 eV below the conduction-band bottom. (−1/−2) lies 1.94 eV above the valence-band top and 1.82 eV below the conduction-band bottom. (−2/−3) lies 3.10 eV above the valence-band top and 0.67 eV below the conduction-band bottom.", "Counting from the valence-band top, the study from r²SCAN's energies, in the same gap, has (+1/0) at 0.79 eV; (0/−1) at 1.66 eV; (−1/−2) at 2.29 eV; (−2/−3) at 3.20 eV. Not all of that study's levels are settled.", "At a charge of −3, it has 4 O at 1.95 Å, where V had 4 O at 1.72 Å. At a charge of −2, with one unpaired electron and 81% of the atoms' spin on one Ag and two O, it has 4 O at 1.89 to 2.02 Å, where V had 4 O at 1.72 Å, and 2 Ag atoms have moved 0.6 to 0.8 Å towards the defect's site. At a charge of −1, it has 4 O at 1.84 to 2.09 Å, where V had 4 O at 1.72 Å, and 2 Ag atoms have moved 0.7 to 0.9 Å off their sites. At a charge of 0, with one unpaired electron and 71% of the atoms' spin on three Ag and two O, it has 4 O at 1.86 to 2.06 Å, where V had 4 O at 1.72 Å, and 2 Ag atoms have moved 0.8 to 1.0 Å off their sites. At a charge of +1, with two unpaired electrons and 68% of the atoms' spin on two Ag and two O, it has 4 O at 1.85 to 2.11 Å, where V had 4 O at 1.72 Å, and 2 Ag atoms have moved 0.8 to 1.1 Å off their sites.", "At a charge of +1, HSE06 leaves a force of 1.1 eV/Å, net of any in the perfect cell, on an atom, so that state might gain up to some tenths of an eV by relaxing.", "In r²SCAN another spin lay about as low at a charge of −1. The hybrid wasn't run with that spin, so such a charge may be more stable than it seems here."], "on_the_method": {"known_error": "This sort of defect wasn't checked systematically, but donors' levels deeper than 0.1 eV were 0.3 eV from measured ones on average, and anion vacancies' 0.5 eV."}}, "run_times": {"this_property": ["Our DFT code, r²SCAN single point (7 atoms, 5×5×5 k-mesh): 8 s on 4 vCPUs (Intel Xeon).", "Our DFT code, HSE06 single point with band energies (7 atoms, 5×5×5 k-mesh, bands at 3 k-points): 27 s on 16 vCPUs (AMD EPYC).", "Our DFT code, r²SCAN single point with band energies (7 atoms, 6×6×6 k-mesh, bands at 4 k-points): 11 s on 4 vCPUs (Intel Xeon).", "Our DFT code, r²SCAN DFPT Γ-point phonons, permittivity and Born charges with their ground state (7 atoms, 128 k-points, further k-points of its own for the field's response): 17 s on 16 vCPUs (AMD EPYC).", "pydefect, finite-size charge corrections, 29 runs: 1 to 4 s each on 4 vCPUs, summing to 64 s.", "Its runs, timed or not, include those on the perfect crystal, and the semilocal search for the defect's structures."]}}